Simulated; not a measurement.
{"material": "Ti₃SiC₂ on GaSb(001)", "family": "semiconductors under one contact", "design": {"semiconductor": "GaSb", "face": "(001)", "contact": "Ti3SiC2"}, "name": "Ti₃SiC₂ on GaSb(001)", "semiconductor": "GaSb", "semiconductor_face": "(001)", "contact": "Ti3SiC2", "contact_structure": "MAX phase", "contact_space_group": "P6_3/mmc", "spin": "none, so any magnetic order is left out", "terminating_element": null, "segregated_element": null, "method": "Periodic cells of alternating semiconductor and contact, each with two interfaces and its own orientation of the contact, which takes the strain. The learned potential PET-MAD chose each cell's endings and arrangement. Our DFT code then relaxed all but the semiconductor's middle in r²SCAN (PAW, 480 eV). A barrier joins r²SCAN's Fermi level to the bulk's HSE06 band edges through the electrostatic potential in that middle, with spin–orbit coupling in the valence edge. It and the interface energy are means of the cell's two interfaces. The interface energy is against the bulk semiconductor and the strained contact, whose strain energy is the learned potential's, at the chemical potentials given, which are in the middle of any range that is left free, and against the pure element for any added atoms. That with no reservoir has each cell at the potentials that favour it least, of those that the two crystals allow. A relaxation has settled once its forces are under 0.12 eV/Å and the next step promises under 0.03 eV, or once they are under 0.35 eV/Å and two steps have gained under 0.03 eV.", "check_against_measurements": {"summary": "The calculated electron barriers were compared with 84 published values, for cleanly laid metals and a few silicides on 16 semiconductors, and their difference between two semiconductors under one contact was 0.42 eV off (root mean square), or 0.38 eV without two partly finished cases. Diamond, SiC, GaN and ZnO were then set aside, as their barriers had been 0.6 to 1.2 eV off in separate checks of changing the contact, and on the other eleven it was 0.30 eV off, against 0.58 eV for predicting none, with barriers that were 0.16 eV too low on average, and nearly 0.4 eV on ZnS, ZnTe and CdTe. The difference between two contacts on one III–V crystal was worse than predicting none, and so was that between two nitrides or other such compounds on Si or Ge. On Ge, counting a later comparison, six of the seven contacts that were calculated under 0.35 eV measure 0.49 to 0.60. The ordered alloys, InAs, GaSb, AlSb, AlP, BP, BAs, BeTe, CdSe, the polar faces of CdS, compound contacts on any of these but Si and Ge, hole barriers, interface energies and the effect of changing the face are unchecked.", "properties": {"electron barrier": {"bar": "missed, with an error in a change of 0.42 eV, against a bar of 0.40 and 1.50 for predicting no change, once two partly finished cases are counted", "least_change_taken_as_resolved": "0.45 eV"}}, "failed": {"a barrier's change between two contacts on one III–V crystal": "an error in a change of 0.22 eV, against a bar of 0.40 and 0.17 for predicting no change", "a barrier's change between two nitrides or other such compounds on Si or Ge": "an error in a change of 0.36 eV, against a bar of 0.40 and 0.26 for predicting no change"}}, "notes": ["every interface is clean and at 0 K; the search lets the outer 3 to 4 Å of each crystal mix, which for a reactive metal can take up most or all of the contact, as that may be only 11 Å thick", "the search is short and can miss the lowest arrangement, and the barriers have no image lowering or band bending", "the k-mesh is shifted to leave out the zone's centre, so states at a band's very edge aren't sampled; a negative barrier means that the Fermi level lies in the band, and its size is rough", "VASP supplied the band edges' small steps from the k-mesh to the true extrema, and the spin–orbit shift"], "caution": "Some of these results are doubtful; see the notes after them.", "electron_barrier_eV": 0.31, "hole_barrier_eV": 0.22, "hse06_band_gap_eV": 0.54, "interface_energy_J_per_m2": -0.63, "interface_energy_with_no_reservoir_J_per_m2": 1.54, "values_are": "means over the cells", "cells_without_a_result": 0, "barrier_standard_error_eV": 0.17, "barrier_standard_error_is": "from these cells' scatter", "chemical_potentials_against_the_elements_eV": {"Ga": -0.23, "Sb": -0.23, "Ti": -0.65, "Si": -1.95, "C": -0.97}, "cells": [{"contact_face": "(0001)", "contact_strains_percent": [-0.0, -3.8], "area_angstrom2": 94.0, "formula": "C48Ga41Sb36Si12Ti73", "electron_barrier_eV": 0.15, "hole_barrier_eV": 0.39, "interface_energy_J_per_m2": -0.69, "depth_of_the_deepest_atom_whose_bonding_differs_from_the_bulks_angstrom": 4.7, "k_mesh": [4, 2, 1], "largest_force_eV_per_angstrom": 0.081, "relaxation_settled": true, "thickest_mixed_layer_angstrom": 0.7, "contact_atoms": 133, "contact_atoms_over_3.6_angstrom_from_the_semiconductors": 105, "structure_from_the_learned_potential": {"lattice_angstrom": [[4.336, 4.336, 0.0], [-13.008, 8.672, 0.0], [-0.769, 2.998, 38.161]], "species": ["Ti", "Ti", "Ti", "Ti", "Ti", "Ti", "Ti", "Ti", "Ti", "Ti", "Ti", "Ti", "C", "C", "C", "C", "C", "C", "C", "C", "C", "C", "C", "C", "Ti", "Ti", "Ti", "Ti", "Ti", "Ti", "Ti", "Ti", "Ti", "Ti", "Ti", "Ti", "Ga", "Ga", "Ga", "Ga", "Ga", "Sb", "Sb", "Sb", "Sb", "Sb", "Sb", "Ga", "Ga", "Ga", "Ga", "Ga", "Sb", "Sb", "Sb", "Sb", "Sb", "Ga", "Ga", "Ga", "Ga", "Ga", "Sb", "Sb", "Sb", "Sb", "Sb", "Ga", "Ga", "Ga", "Ga", "Ga", "Sb", "Sb", "Sb", "Sb", "Sb", "Ga", "Ga", "Ga", "Ga", "Ga", "Sb", "Sb", "Sb", "Sb", "Sb", "Ga", "Ga", "Ga", "Ga", "Ga", "Sb", "Sb", "Sb", "Sb", "Sb", "Ga", "Ga", "Ga", "Ga", "Ga", "Ti", "Sb", "Sb", "Sb", "Sb", "Sb", "Ga", "Ga", "Ga", "Ga", "Ga", "Ga", "Ti", "Ti", "Ti", "Ti", "Ti", "Ti", "Ti", "Ti", "Ti", "Ti", "Ti", "Ti", "C", "C", "C", "C", "C", "C", "C", "C", "C", "C", "C", "C", "Ti", "Ti", "Ti", "Ti", "Ti", "Ti", "Ti", "Ti", "Ti", "Ti", "Ti", "Ti", "C", "C", "C", "C", "C", "C", "C", "C", "C", "C", "C", "C", "Ti", "Ti", "Ti", "Ti", "Ti", "Ti", "Ti", "Ti", "Ti", "Ti", "Ti", "Ti", "Si", "Si", "Si", "Si", "Si", "Si", "Si", "Si", "Si", "Si", "Si", "Si", "Ti", "Ti", "Ti", "Ti", "Ti", "Ti", "Ti", "Ti", "Ti", "Ti", "Ti", "Ti", "C", "C", "C", "C", "C", "C", "C", "C", "C", "C", "C", "C"], "cartesian_positions_angstrom": [[-0.119, 6.169, -15.439], [-1.561, 1.112, -15.443], [0.598, 3.268, -15.443], [-2.283, 3.998, -15.434], [-9.517, 11.22, -15.426], [-11.687, 9.052, -15.424], [-8.792, 8.327, -15.411], [-5.172, 4.722, -15.415], [-8.068, 5.437, -15.407], [-3.008, 6.887, -15.41], [-6.625, 10.496, -15.406], [-5.898, 7.606, -15.402], [-0.601, 4.474, -14.149], [-2.761, 2.326, -14.137], [2.282, 3.757, -14.13], [-10.0, 9.544, -14.114], [-1.309, 7.358, -14.113], [0.103, 1.586, -14.126], [-6.37, 5.928, -14.096], [-7.842, 11.707, -14.1], [-9.284, 6.636, -14.09], [-4.216, 8.09, -14.089], [-7.114, 8.812, -14.084], [-3.479, 5.2, -14.084], [1.09, 4.977, -13.087], [-2.515, 8.571, -13.012], [-1.795, 5.666, -13.017], [-10.497, 7.872, -13.007], [-3.96, 3.531, -13.018], [1.774, 2.074, -13.027], [-7.604, 7.124, -12.997], [3.945, 4.25, -13.007], [-8.325, 10.038, -12.99], [-1.086, 2.812, -13.005], [-5.443, 9.29, -12.975], [-4.689, 6.425, -12.965], [0.524, 3.554, -10.864], [-8.842, 8.36, -10.796], [-3.743, 9.722, -10.803], [-5.199, 4.733, -10.801], [-11.742, 9.158, -10.768], [-2.699, 7.002, -10.654], [-9.703, 11.142, -10.655], [2.546, 5.514, -10.645], [-6.532, 10.665, -10.618], [-6.068, 7.424, -10.544], [-2.357, 4.041, -10.537], [-4.293, 8.709, -8.579], [-12.739, 8.744, -8.551], [0.03, 4.187, -8.54], [-4.532, 4.351, -8.469], [-8.688, 8.641, -8.384], [-0.02, 2.141, -6.878], [-8.688, 6.478, -6.87], [-8.648, 10.88, -6.949], [-0.012, 6.444, -7.024], [-4.309, 6.531, -6.937], [-6.504, 10.84, -5.366], [-2.168, 6.504, -5.366], [-6.504, 6.504, -5.366], [2.168, 2.168, -5.366], [-2.168, 2.168, -5.366], [-10.84, 8.672, -3.833], [-2.168, 8.672, -3.833], [-6.504, 8.672, -3.833], [2.168, 4.336, -3.833], [-2.168, 4.336, -3.833], [-4.336, 8.672, -2.3], [0.0, 4.336, -2.3], [-4.336, 4.336, -2.3], [-8.672, 8.672, -2.3], [4.336, 4.336, -2.3], [-8.672, 6.504, -0.766], [0.0, 6.504, -0.766], [-4.336, 6.504, -0.766], [-8.672, 10.84, -0.766], [0.0, 2.168, -0.766], [-2.168, 6.504, 0.766], [2.168, 2.168, 0.766], [-2.168, 2.168, 0.766], [-6.504, 6.504, 0.766], [-6.504, 10.84, 0.766], [-2.168, 8.672, 2.3], [2.168, 4.336, 2.3], [-2.168, 4.336, 2.3], [-6.504, 8.672, 2.3], [-10.84, 8.672, 2.3], [0.0, 4.336, 3.833], [-8.672, 8.672, 3.833], [4.336, 4.336, 3.833], [-4.336, 4.336, 3.833], [-4.336, 8.672, 3.833], [0.0, 6.504, 5.366], [-8.672, 10.84, 5.366], [0.0, 2.168, 5.366], [-4.336, 6.504, 5.366], [-8.672, 6.504, 5.366], [2.164, 2.212, 7.013], [-6.483, 6.798, 6.902], [-6.516, 10.752, 6.822], [-2.175, 2.815, 6.846], [-2.237, 5.657, 6.832], [-0.19, 6.422, 8.578], [-12.018, 9.018, 8.902], [-5.07, 4.833, 8.951], [-3.891, 9.602, 8.957], [-8.823, 8.584, 8.979], [0.467, 3.708, 9.064], [-2.326, 4.151, 9.208], [-6.034, 7.785, 9.098], [-9.65, 11.38, 9.168], [2.477, 5.801, 9.208], [-6.715, 10.61, 9.204], [-2.833, 6.899, 9.154], [-3.99, 3.612, 11.35], [-7.659, 7.222, 11.322], [1.71, 2.213, 11.356], [-10.558, 7.986, 11.332], [-4.717, 6.507, 11.324], [-2.545, 8.659, 11.335], [3.882, 4.378, 11.364], [-1.809, 5.789, 11.382], [-8.388, 10.142, 11.368], [-5.482, 9.397, 11.363], [-1.134, 2.935, 11.428], [1.035, 5.125, 11.422], [-6.423, 6.021, 12.422], [-9.336, 6.756, 12.431], [-3.521, 5.305, 12.456], [-10.068, 9.653, 12.449], [-4.246, 8.191, 12.44], [-1.348, 7.48, 12.472], [-7.169, 8.906, 12.445], [0.067, 1.702, 12.484], [-7.892, 11.826, 12.458], [2.225, 3.873, 12.487], [-0.634, 4.598, 12.526], [-2.808, 2.441, 12.53], [-5.217, 4.832, 13.762], [-11.735, 9.161, 13.772], [-8.847, 8.435, 13.754], [-3.778, 9.882, 13.75], [-5.947, 7.707, 13.751], [-3.052, 6.995, 13.769], [-9.568, 11.331, 13.775], [-6.678, 10.606, 13.761], [-0.163, 6.287, 13.806], [-2.333, 4.115, 13.809], [2.729, 5.553, 13.807], [0.562, 3.384, 13.808], [1.768, 2.168, 15.091], [-8.355, 10.117, 15.069], [3.935, 4.336, 15.092], [-10.523, 7.949, 15.069], [-7.633, 7.231, 15.056], [-4.739, 6.514, 15.069], [-1.848, 5.796, 15.102], [-5.465, 9.398, 15.057], [-2.572, 8.682, 15.067], [-4.016, 3.629, 15.101], [-1.123, 2.899, 15.11], [1.046, 5.067, 15.111], [-10.029, 9.626, 16.201], [-7.143, 8.909, 16.187], [-7.862, 11.794, 16.202], [-9.311, 6.741, 16.188], [-6.425, 6.029, 16.187], [-3.534, 5.313, 16.216], [-0.636, 4.582, 16.23], [-4.257, 8.198, 16.188], [-1.367, 7.481, 16.212], [-2.805, 2.413, 16.229], [0.09, 1.679, 16.218], [2.258, 3.848, 16.221], [-11.689, 9.115, 18.265], [-8.803, 8.4, 18.258], [-9.52, 11.28, 18.265], [-6.636, 10.567, 18.258], [-3.756, 9.862, 18.253], [-5.222, 4.82, 18.256], [-2.311, 4.078, 18.263], [-5.926, 7.695, 18.253], [-3.048, 6.995, 18.256], [-0.145, 6.253, 18.263], [2.768, 5.506, 18.267], [0.596, 3.33, 18.267], [-10.03, 9.626, 20.321], [-7.142, 8.912, 20.321], [-7.861, 11.795, 20.323], [-9.311, 6.743, 20.321], [-6.425, 6.029, 20.311], [-3.534, 5.304, 20.295], [-0.636, 4.571, 20.298], [-4.256, 8.197, 20.313], [-1.365, 7.473, 20.298], [-2.804, 2.404, 20.3], [0.09, 1.675, 20.316], [2.258, 3.843, 20.313], [1.767, 2.163, 21.443], [-8.351, 10.116, 21.449], [3.935, 4.331, 21.443], [-10.519, 7.948, 21.45], [-7.629, 7.231, 21.446], [-4.74, 6.512, 21.427], [-1.849, 5.785, 21.414], [-5.462, 9.4, 21.446], [-2.573, 8.681, 21.428], [-4.016, 3.617, 21.414], [-1.124, 2.889, 21.426], [1.044, 5.055, 21.424]]}, "structure_relaxed_in_r2scan": {"lattice_angstrom": [[4.336, 4.336, 0.0], [-13.008, 8.672, 0.0], [-0.769, 3.003, 38.122]], "species": ["Ti", "Ti", "Ti", "Ti", "Ti", "Ti", "Ti", "Ti", "Ti", "Ti", "Ti", "Ti", "C", "C", "C", "C", "C", "C", "C", "C", "C", "C", "C", "C", "Ti", "Ti", "Ti", "Ti", "Ti", "Ti", "Ti", "Ti", "Ti", "Ti", "Ti", "Ti", "Ga", "Ga", "Ga", "Ga", "Ga", "Sb", "Sb", "Sb", "Sb", "Sb", "Sb", "Ga", "Ga", "Ga", "Ga", "Ga", "Sb", "Sb", "Sb", "Sb", "Sb", "Ga", "Ga", "Ga", "Ga", "Ga", "Sb", "Sb", "Sb", "Sb", "Sb", "Ga", "Ga", "Ga", "Ga", "Ga", "Sb", "Sb", "Sb", "Sb", "Sb", "Ga", "Ga", "Ga", "Ga", "Ga", "Sb", "Sb", "Sb", "Sb", "Sb", "Ga", "Ga", "Ga", "Ga", "Ga", "Sb", "Sb", "Sb", "Sb", "Sb", "Ga", "Ga", "Ga", "Ga", "Ga", "Ti", "Sb", "Sb", "Sb", "Sb", "Sb", "Ga", "Ga", "Ga", "Ga", "Ga", "Ga", "Ti", "Ti", "Ti", "Ti", "Ti", "Ti", "Ti", "Ti", "Ti", "Ti", "Ti", "Ti", "C", "C", "C", "C", "C", "C", "C", "C", "C", "C", "C", "C", "Ti", "Ti", "Ti", "Ti", "Ti", "Ti", "Ti", "Ti", "Ti", "Ti", "Ti", "Ti", "C", "C", "C", "C", "C", "C", "C", "C", "C", "C", "C", "C", "Ti", "Ti", "Ti", "Ti", "Ti", "Ti", "Ti", "Ti", "Ti", "Ti", "Ti", "Ti", "Si", "Si", "Si", "Si", "Si", "Si", "Si", "Si", "Si", "Si", "Si", "Si", "Ti", "Ti", "Ti", "Ti", "Ti", "Ti", "Ti", "Ti", "Ti", "Ti", "Ti", "Ti", "C", "C", "C", "C", "C", "C", "C", "C", "C", "C", "C", "C"], "cartesian_positions_angstrom": [[-0.126, 6.161, -15.439], [-1.561, 1.104, -15.436], [0.593, 3.259, -15.439], [-2.296, 3.994, -15.43], [-9.515, 11.208, -15.413], [-11.688, 9.046, -15.416], [-8.795, 8.324, -15.4], [-5.182, 4.718, -15.409], [-8.073, 5.434, -15.394], [-3.014, 6.886, -15.408], [-6.626, 10.49, -15.396], [-5.903, 7.597, -15.391], [-0.603, 4.463, -14.149], [-2.773, 2.318, -14.126], [2.279, 3.752, -14.122], [-10.009, 9.541, -14.094], [-1.324, 7.356, -14.108], [0.101, 1.581, -14.113], [-6.378, 5.928, -14.073], [-7.838, 11.701, -14.092], [-9.288, 6.636, -14.079], [-4.213, 8.079, -14.079], [-7.115, 8.803, -14.079], [-3.488, 5.19, -14.078], [1.077, 4.963, -13.1], [-2.518, 8.564, -13.007], [-1.785, 5.655, -13.03], [-10.493, 7.86, -13.003], [-3.988, 3.501, -13.01], [1.773, 2.068, -13.021], [-7.61, 7.12, -12.989], [3.949, 4.238, -13.022], [-8.321, 10.025, -12.998], [-1.098, 2.809, -13.029], [-5.436, 9.281, -12.984], [-4.691, 6.414, -12.97], [0.475, 3.594, -10.877], [-8.823, 8.373, -10.809], [-3.758, 9.656, -10.789], [-5.156, 4.737, -10.801], [-11.797, 9.129, -10.797], [-2.581, 6.963, -10.667], [-9.713, 11.142, -10.669], [2.55, 5.514, -10.679], [-6.511, 10.637, -10.625], [-6.045, 7.437, -10.573], [-2.366, 4.027, -10.615], [-4.252, 8.725, -8.533], [-12.636, 8.76, -8.5], [0.012, 4.203, -8.543], [-4.55, 4.371, -8.455], [-8.649, 8.662, -8.394], [-0.015, 2.159, -6.868], [-8.688, 6.496, -6.854], [-8.648, 10.9, -6.946], [-0.011, 6.455, -7.021], [-4.313, 6.549, -6.92], [-6.504, 10.84, -5.366], [-2.168, 6.504, -5.366], [-6.504, 6.504, -5.366], [2.168, 2.168, -5.366], [-2.168, 2.168, -5.366], [-10.84, 8.672, -3.833], [-2.168, 8.672, -3.833], [-6.504, 8.672, -3.833], [2.168, 4.336, -3.833], [-2.168, 4.336, -3.833], [-4.336, 8.672, -2.3], [0.0, 4.336, -2.3], [-4.336, 4.336, -2.3], [-8.672, 8.672, -2.3], [4.336, 4.336, -2.3], [-8.672, 6.504, -0.766], [0.0, 6.504, -0.766], [-4.336, 6.504, -0.766], [-8.672, 10.84, -0.766], [0.0, 2.168, -0.766], [-2.168, 6.504, 0.766], [2.168, 2.168, 0.766], [-2.168, 2.168, 0.766], [-6.504, 6.504, 0.766], [-6.504, 10.84, 0.766], [-2.168, 8.672, 2.3], [2.168, 4.336, 2.3], [-2.168, 4.336, 2.3], [-6.504, 8.672, 2.3], [-10.84, 8.672, 2.3], [0.0, 4.336, 3.833], [-8.672, 8.672, 3.833], [4.336, 4.336, 3.833], [-4.336, 4.336, 3.833], [-4.336, 8.672, 3.833], [0.0, 6.504, 5.366], [-8.672, 10.84, 5.366], [0.0, 2.168, 5.366], [-4.336, 6.504, 5.366], [-8.672, 6.504, 5.366], [2.201, 2.245, 6.982], [-6.481, 6.78, 6.906], [-6.52, 10.762, 6.822], [-2.192, 2.834, 6.878], [-2.227, 5.73, 6.85], [-0.184, 6.413, 8.624], [-12.02, 9.073, 8.959], [-5.079, 4.808, 8.991], [-3.882, 9.578, 8.991], [-8.824, 8.553, 8.998], [0.409, 3.677, 9.121], [-2.349, 4.153, 9.278], [-6.069, 7.735, 9.136], [-9.742, 11.403, 9.171], [2.467, 5.836, 9.236], [-6.712, 10.638, 9.209], [-2.822, 6.877, 9.162], [-4.013, 3.605, 11.376], [-7.663, 7.225, 11.349], [1.707, 2.202, 11.385], [-10.555, 7.979, 11.357], [-4.733, 6.505, 11.343], [-2.557, 8.654, 11.354], [3.865, 4.364, 11.385], [-1.829, 5.791, 11.402], [-8.394, 10.14, 11.366], [-5.496, 9.398, 11.366], [-1.165, 2.922, 11.468], [1.021, 5.109, 11.447], [-6.431, 6.023, 12.434], [-9.343, 6.751, 12.442], [-3.54, 5.309, 12.472], [-10.071, 9.65, 12.454], [-4.266, 8.195, 12.442], [-1.365, 7.477, 12.491], [-7.181, 8.916, 12.447], [0.05, 1.698, 12.495], [-7.906, 11.826, 12.454], [2.214, 3.868, 12.501], [-0.653, 4.598, 12.528], [-2.826, 2.432, 12.54], [-5.231, 4.832, 13.777], [-11.745, 9.156, 13.779], [-8.853, 8.437, 13.763], [-3.791, 9.879, 13.756], [-5.957, 7.713, 13.76], [-3.065, 7.0, 13.779], [-9.574, 11.327, 13.781], [-6.687, 10.608, 13.764], [-0.174, 6.283, 13.818], [-2.349, 4.115, 13.822], [2.717, 5.55, 13.823], [0.551, 3.382, 13.817], [1.758, 2.167, 15.071], [-8.365, 10.119, 15.051], [3.926, 4.336, 15.072], [-10.532, 7.95, 15.046], [-7.643, 7.233, 15.034], [-4.753, 6.517, 15.049], [-1.861, 5.8, 15.082], [-5.476, 9.4, 15.035], [-2.584, 8.684, 15.052], [-4.031, 3.629, 15.083], [-1.135, 2.898, 15.093], [1.033, 5.066, 15.092], [-10.042, 9.627, 16.185], [-7.155, 8.912, 16.176], [-7.873, 11.798, 16.189], [-9.324, 6.745, 16.172], [-6.439, 6.035, 16.179], [-3.55, 5.314, 16.2], [-0.654, 4.582, 16.209], [-4.273, 8.202, 16.183], [-1.382, 7.484, 16.204], [-2.819, 2.412, 16.217], [0.077, 1.68, 16.208], [2.245, 3.846, 16.206], [-11.7, 9.132, 18.256], [-8.819, 8.404, 18.247], [-9.541, 11.3, 18.252], [-6.65, 10.591, 18.244], [-3.775, 9.886, 18.24], [-5.232, 4.845, 18.245], [-2.316, 4.09, 18.252], [-5.943, 7.705, 18.243], [-3.062, 6.989, 18.24], [-0.149, 6.249, 18.257], [2.744, 5.513, 18.253], [0.58, 3.362, 18.258], [-10.038, 9.631, 20.316], [-7.153, 8.916, 20.314], [-7.871, 11.798, 20.318], [-9.321, 6.746, 20.316], [-6.438, 6.03, 20.305], [-3.542, 5.307, 20.293], [-0.644, 4.572, 20.297], [-4.267, 8.2, 20.301], [-1.376, 7.472, 20.286], [-2.813, 2.407, 20.301], [0.081, 1.679, 20.307], [2.251, 3.846, 20.31], [1.762, 2.165, 21.445], [-8.357, 10.12, 21.452], [3.932, 4.334, 21.441], [-10.524, 7.951, 21.452], [-7.638, 7.236, 21.445], [-4.75, 6.517, 21.425], [-1.857, 5.788, 21.414], [-5.47, 9.402, 21.446], [-2.581, 8.683, 21.425], [-4.024, 3.618, 21.412], [-1.128, 2.89, 21.43], [1.041, 5.056, 21.429]]}}, {"contact_face": "(0001)", "contact_strains_percent": [3.7, -4.6], "area_angstrom2": 112.8, "formula": "C56Ga55Sb48Si14Ti85", "electron_barrier_eV": 0.48, "hole_barrier_eV": 0.06, "interface_energy_J_per_m2": -0.57, "rough_electron_barriers_at_the_semiconductors_upper_and_lower_faces_from_the_field_in_its_middle_eV": [0.65, 0.31], "k_mesh": [4, 2, 1], "largest_force_eV_per_angstrom": 0.086, "relaxation_settled": true, "thickest_mixed_layer_angstrom": 0.3, "contact_atoms": 155, "contact_atoms_over_3.6_angstrom_from_the_semiconductors": 121, "structure_from_the_learned_potential": {"lattice_angstrom": [[4.336, 4.336, 0.0], [-13.008, 13.008, 0.0], [-6.576, 2.839, 41.045]], "species": ["Ti", "Ti", "Ti", "Ti", "Ti", "Ti", "Ti", "Ti", "Ti", "Ti", "Ti", "Ti", "Ti", "Ti", "C", "C", "C", "C", "C", "C", "C", "C", "C", "C", "C", "C", "C", "C", "Ti", "Ti", "Ti", "Ti", "Ti", "Ti", "Ti", "Ti", "Ti", "Ti", "Ti", "Ti", "Ti", "Ti", "Ga", "Ga", "Ga", "Ga", "Ga", "Ga", "Ga", "Sb", "Ga", "Sb", "Sb", "Sb", "Sb", "Sb", "Ga", "Ga", "Ga", "Ga", "Ga", "Ga", "Sb", "Sb", "Sb", "Sb", "Sb", "Sb", "Ga", "Ga", "Ga", "Ga", "Ga", "Ga", "Sb", "Sb", "Sb", "Sb", "Sb", "Sb", "Ga", "Ga", "Ga", "Ga", "Ga", "Ga", "Sb", "Sb", "Sb", "Sb", "Sb", "Sb", "Ga", "Ga", "Ga", "Ga", "Ga", "Ga", "Sb", "Sb", "Sb", "Sb", "Sb", "Sb", "Ga", "Ga", "Ga", "Ga", "Ga", "Ga", "Sb", "Sb", "Sb", "Sb", "Sb", "Sb", "Ga", "Ga", "Ga", "Ga", "Ga", "Ga", "Sb", "Sb", "Sb", "Sb", "Sb", "Sb", "Ga", "Ga", "Ga", "Ga", "Ga", "Ga", "Sb", "Ti", "Sb", "Sb", "Sb", "Ga", "Sb", "Sb", "Ga", "Ga", "Ga", "Ga", "Ti", "Ti", "Ti", "Ti", "Ti", "Ti", "Ti", "Ti", "Ti", "Ti", "Ti", "Ti", "Ti", "Ti", "C", "C", "C", "C", "C", "C", "C", "C", "C", "C", "C", "C", "C", "C", "Ti", "Ti", "Ti", "Ti", "Ti", "Ti", "Ti", "Ti", "Ti", "Ti", "Ti", "Ti", "Ti", "Ti", "C", "C", "C", "C", "C", "C", "C", "C", "C", "C", "C", "C", "C", "C", "Ti", "Ti", "Ti", "Ti", "Ti", "Ti", "Ti", "Ti", "Ti", "Ti", "Ti", "Ti", "Ti", "Ti", "Si", "Si", "Si", "Si", "Si", "Si", "Si", "Si", "Si", "Si", "Si", "Si", "Si", "Si", "Ti", "Ti", "Ti", "Ti", "Ti", "Ti", "Ti", "Ti", "Ti", "Ti", "Ti", "Ti", "Ti", "Ti", "C", "C", "C", "C", "C", "C", "C", "C", "C", "C", "C", "C", "C", "C"], "cartesian_positions_angstrom": [[0.734, 7.345, -15.403], [1.353, 4.257, -15.39], [-4.219, 6.109, -15.386], [-0.809, 2.094, -15.385], [-8.242, 13.239, -15.358], [-1.43, 5.182, -15.394], [-2.055, 8.271, -15.384], [-8.862, 16.339, -15.364], [-2.663, 11.373, -15.364], [-7.615, 10.135, -15.358], [-5.446, 12.303, -15.357], [-10.406, 11.074, -15.352], [-4.829, 9.203, -15.363], [-11.03, 14.173, -15.358], [-3.099, 4.762, -14.115], [1.866, 6.02, -14.104], [-1.544, 10.024, -14.079], [-0.925, 6.919, -14.092], [-7.114, 11.887, -14.058], [-0.296, 3.847, -14.086], [2.475, 2.911, -14.064], [-7.729, 15.009, -14.052], [-3.694, 7.85, -14.066], [-9.268, 9.721, -14.042], [0.319, 0.76, -14.054], [-4.303, 10.962, -14.047], [-6.476, 8.79, -14.044], [-9.895, 12.833, -14.037], [-0.432, 8.655, -13.032], [-1.973, 3.44, -13.026], [2.967, 4.666, -13.011], [-6.614, 13.634, -12.983], [-5.973, 10.55, -12.98], [-5.355, 7.404, -12.982], [0.212, 5.597, -13.005], [-9.398, 14.588, -12.972], [-2.581, 6.469, -12.99], [-8.781, 11.456, -12.957], [-8.126, 8.373, -12.956], [-11.561, 12.429, -12.954], [-3.195, 9.584, -12.957], [0.798, 2.505, -12.962], [0.714, 7.48, -10.85], [-8.272, 13.164, -10.786], [-4.179, 5.876, -10.839], [-4.917, 9.17, -10.801], [-8.962, 16.406, -10.79], [-5.525, 12.319, -10.745], [1.28, 4.22, -10.717], [-1.116, 2.012, -10.687], [-1.359, 5.093, -10.699], [-10.642, 10.945, -10.617], [-2.576, 11.283, -10.594], [-7.526, 10.226, -10.579], [-2.198, 8.001, -10.535], [-10.943, 14.366, -10.502], [-4.264, 4.327, -8.686], [-0.012, 4.468, -8.578], [4.358, 4.365, -8.529], [-4.649, 12.938, -8.515], [-4.438, 8.688, -8.448], [-8.609, 13.036, -8.383], [-8.71, 10.804, -6.927], [-8.655, 15.209, -6.873], [-4.345, 6.465, -6.974], [-4.313, 10.834, -6.882], [-0.016, 2.248, -6.973], [0.012, 6.568, -6.943], [-2.168, 10.84, -5.366], [-6.504, 10.84, -5.366], [-2.168, 2.168, -5.366], [-2.168, 6.504, -5.366], [-10.84, 10.84, -5.366], [2.168, 2.168, -5.366], [-6.504, 8.672, -3.833], [-6.504, 13.008, -3.833], [-2.168, 4.336, -3.833], [-2.168, 8.672, -3.833], [-10.84, 13.008, -3.833], [2.168, 4.336, -3.833], [-4.336, 4.336, -2.3], [-4.336, 8.672, -2.3], [0.0, 0.0, -2.3], [0.0, 4.336, -2.3], [-8.672, 8.672, -2.3], [-8.672, 13.008, -2.3], [-4.336, 6.504, -0.766], [-4.336, 10.84, -0.766], [0.0, 2.168, -0.766], [0.0, 6.504, -0.766], [-8.672, 10.84, -0.766], [-8.672, 15.176, -0.766], [-2.168, 2.168, 0.766], [-2.168, 6.504, 0.766], [-10.84, 10.84, 0.766], [2.168, 2.168, 0.766], [-6.504, 6.504, 0.766], [-6.504, 10.84, 0.766], [-2.168, 4.336, 2.3], [-2.168, 8.672, 2.3], [-10.84, 13.008, 2.3], [2.168, 4.336, 2.3], [-6.504, 8.672, 2.3], [-6.504, 13.008, 2.3], [0.0, 0.0, 3.833], [0.0, 4.336, 3.833], [-8.672, 8.672, 3.833], [-8.672, 13.008, 3.833], [-4.336, 4.336, 3.833], [-4.336, 8.672, 3.833], [0.0, 2.168, 5.366], [0.0, 6.504, 5.366], [-8.672, 10.84, 5.366], [-8.672, 15.176, 5.366], [-4.336, 6.504, 5.366], [-4.336, 10.84, 5.366], [-10.859, 10.821, 6.88], [2.207, 2.166, 6.896], [-6.554, 6.515, 6.929], [-6.503, 10.794, 6.966], [-2.199, 2.23, 6.9], [-2.113, 6.484, 6.917], [-2.188, 8.658, 8.403], [2.217, 4.366, 8.386], [-10.89, 12.974, 8.423], [-2.128, 4.334, 8.497], [-6.502, 13.04, 8.486], [-6.519, 8.641, 8.563], [-4.382, 5.174, 9.778], [-4.269, 7.738, 9.85], [0.108, 3.672, 9.876], [-0.016, 0.736, 9.872], [-8.722, 12.879, 9.928], [-4.392, 13.018, 10.163], [-8.773, 10.93, 11.875], [0.74, 2.091, 11.958], [-5.537, 11.247, 11.933], [-9.316, 14.55, 11.961], [-2.246, 6.34, 12.079], [-0.298, 8.67, 12.107], [-2.085, 2.868, 12.126], [-6.522, 6.743, 12.106], [-4.199, 8.787, 12.125], [0.392, 4.869, 12.271], [-11.612, 12.323, 12.25], [3.149, 4.346, 12.289], [-9.788, 12.506, 14.3], [-9.164, 9.326, 14.334], [-6.982, 11.508, 14.337], [-7.635, 14.718, 14.343], [-4.175, 10.548, 14.38], [-2.944, 4.408, 14.423], [-0.747, 6.558, 14.426], [2.565, 2.594, 14.41], [-3.573, 7.44, 14.442], [-6.314, 8.367, 14.404], [-1.428, 9.627, 14.457], [1.999, 5.618, 14.474], [-0.198, 3.438, 14.473], [-12.583, 13.434, 14.483], [-8.096, 12.904, 15.367], [-7.492, 9.766, 15.383], [-10.258, 10.719, 15.386], [-5.322, 11.929, 15.449], [-1.916, 7.886, 15.512], [-4.09, 5.731, 15.515], [-1.294, 4.828, 15.528], [-10.88, 13.821, 15.489], [-8.739, 15.974, 15.492], [0.889, 6.992, 15.541], [-4.694, 8.828, 15.512], [1.475, 3.89, 15.561], [-2.532, 11.01, 15.534], [-0.694, 1.726, 15.587], [-6.453, 13.299, 16.721], [-8.619, 11.132, 16.722], [-9.227, 14.218, 16.759], [-5.84, 10.188, 16.758], [-8.01, 8.025, 16.76], [-11.389, 12.047, 16.768], [-2.425, 6.155, 16.822], [-0.259, 8.32, 16.823], [-3.054, 9.256, 16.812], [-5.216, 7.09, 16.815], [0.357, 5.235, 16.842], [-1.811, 3.07, 16.848], [0.989, 2.135, 16.834], [3.149, 4.294, 16.84], [-1.393, 9.673, 18.115], [-3.56, 7.506, 18.115], [-6.353, 8.44, 18.082], [-9.133, 9.375, 18.038], [-4.187, 10.608, 18.08], [-6.966, 11.54, 18.036], [-9.738, 12.462, 18.049], [-12.525, 13.382, 18.108], [-7.571, 14.632, 18.054], [-10.358, 15.551, 18.11], [-0.144, 3.477, 18.137], [-2.94, 4.409, 18.128], [2.022, 5.643, 18.137], [-0.772, 6.576, 18.126], [-2.525, 11.035, 19.2], [-4.693, 8.868, 19.202], [-7.475, 9.801, 19.16], [-10.244, 10.718, 19.158], [-5.308, 11.969, 19.159], [-8.076, 12.887, 19.153], [-10.855, 13.803, 19.196], [-0.644, 1.726, 19.234], [-8.687, 15.971, 19.201], [1.523, 3.895, 19.238], [-1.274, 4.831, 19.235], [-4.067, 5.764, 19.222], [0.894, 6.999, 19.237], [-1.898, 7.932, 19.222], [-5.163, 7.145, 21.233], [-2.989, 9.316, 21.233], [-5.803, 10.271, 21.213], [-8.573, 11.185, 21.212], [-7.975, 8.095, 21.213], [-6.407, 13.344, 21.212], [-9.169, 14.242, 21.23], [1.053, 2.166, 21.252], [-11.332, 12.084, 21.23], [3.226, 4.341, 21.252], [0.414, 5.287, 21.26], [-2.365, 6.215, 21.252], [-1.75, 3.117, 21.26], [-0.203, 8.382, 21.252], [-2.52, 11.032, 23.248], [-4.687, 8.864, 23.246], [-7.479, 9.794, 23.248], [-10.26, 10.719, 23.262], [-5.31, 11.962, 23.251], [-8.092, 12.887, 23.265], [-10.873, 13.812, 23.276], [-0.652, 1.735, 23.282], [-8.705, 15.98, 23.273], [1.515, 3.904, 23.281], [-1.273, 4.835, 23.286], [-4.062, 5.765, 23.27], [0.894, 7.004, 23.286], [-1.894, 7.934, 23.273], [-1.392, 9.681, 24.371], [-3.561, 7.513, 24.37], [-6.351, 8.438, 24.352], [-9.138, 9.365, 24.361], [-4.183, 10.606, 24.353], [-6.971, 11.532, 24.36], [-9.753, 12.46, 24.378], [-12.536, 13.388, 24.388], [-7.584, 14.63, 24.376], [-10.368, 15.558, 24.387], [-0.147, 3.481, 24.394], [-2.939, 4.415, 24.392], [2.02, 5.649, 24.393], [-0.77, 6.582, 24.393]]}, "structure_relaxed_in_r2scan": {"lattice_angstrom": [[4.336, 4.336, 0.0], [-13.008, 13.008, 0.0], [-6.436, 2.78, 41.025]], "species": ["Ti", "Ti", "Ti", "Ti", "Ti", "Ti", "Ti", "Ti", "Ti", "Ti", "Ti", "Ti", "Ti", "Ti", "C", "C", "C", "C", "C", "C", "C", "C", "C", "C", "C", "C", "C", "C", "Ti", "Ti", "Ti", "Ti", "Ti", "Ti", "Ti", "Ti", "Ti", "Ti", "Ti", "Ti", "Ti", "Ti", "Ga", "Ga", "Ga", "Ga", "Ga", "Ga", "Ga", "Sb", "Ga", "Sb", "Sb", "Sb", "Sb", "Sb", "Ga", "Ga", "Ga", "Ga", "Ga", "Ga", "Sb", "Sb", "Sb", "Sb", "Sb", "Sb", "Ga", "Ga", "Ga", "Ga", "Ga", "Ga", "Sb", "Sb", "Sb", "Sb", "Sb", "Sb", "Ga", "Ga", "Ga", "Ga", "Ga", "Ga", "Sb", "Sb", "Sb", "Sb", "Sb", "Sb", "Ga", "Ga", "Ga", "Ga", "Ga", "Ga", "Sb", "Sb", "Sb", "Sb", "Sb", "Sb", "Ga", "Ga", "Ga", "Ga", "Ga", "Ga", "Sb", "Sb", "Sb", "Sb", "Sb", "Sb", "Ga", "Ga", "Ga", "Ga", "Ga", "Ga", "Sb", "Sb", "Sb", "Sb", "Sb", "Sb", "Ga", "Ga", "Ga", "Ga", "Ga", "Ga", "Sb", "Ti", "Sb", "Sb", "Sb", "Ga", "Sb", "Sb", "Ga", "Ga", "Ga", "Ga", "Ti", "Ti", "Ti", "Ti", "Ti", "Ti", "Ti", "Ti", "Ti", "Ti", "Ti", "Ti", "Ti", "Ti", "C", "C", "C", "C", "C", "C", "C", "C", "C", "C", "C", "C", "C", "C", "Ti", "Ti", "Ti", "Ti", "Ti", "Ti", "Ti", "Ti", "Ti", "Ti", "Ti", "Ti", "Ti", "Ti", "C", "C", "C", "C", "C", "C", "C", "C", "C", "C", "C", "C", "C", "C", "Ti", "Ti", "Ti", "Ti", "Ti", "Ti", "Ti", "Ti", "Ti", "Ti", "Ti", "Ti", "Ti", "Ti", "Si", "Si", "Si", "Si", "Si", "Si", "Si", "Si", "Si", "Si", "Si", "Si", "Si", "Si", "Ti", "Ti", "Ti", "Ti", "Ti", "Ti", "Ti", "Ti", "Ti", "Ti", "Ti", "Ti", "Ti", "Ti", "C", "C", "C", "C", "C", "C", "C", "C", "C", "C", "C", "C", "C", "C"], "cartesian_positions_angstrom": [[0.609, 7.384, -15.395], [1.23, 4.295, -15.371], [-4.346, 6.144, -15.388], [-0.936, 2.131, -15.366], [-8.363, 13.28, -15.338], [-1.556, 5.216, -15.387], [-2.185, 8.305, -15.388], [-8.984, 16.381, -15.341], [-2.79, 11.412, -15.356], [-7.737, 10.183, -15.336], [-5.569, 12.346, -15.338], [-10.53, 11.116, -15.333], [-4.956, 9.243, -15.357], [-11.152, 14.217, -15.334], [-3.224, 4.801, -14.106], [1.74, 6.062, -14.075], [-1.666, 10.065, -14.068], [-1.052, 6.956, -14.081], [-7.227, 11.933, -14.022], [-0.426, 3.892, -14.063], [2.359, 2.958, -14.026], [-7.842, 15.054, -14.021], [-3.822, 7.887, -14.07], [-9.387, 9.77, -14.022], [0.19, 0.811, -14.029], [-4.425, 11.005, -14.031], [-6.597, 8.833, -14.032], [-10.018, 12.886, -14.012], [-0.552, 8.698, -13.051], [-2.107, 3.487, -13.008], [2.841, 4.72, -12.991], [-6.725, 13.688, -12.965], [-6.082, 10.593, -12.957], [-5.474, 7.453, -12.982], [0.085, 5.638, -12.99], [-9.505, 14.642, -12.942], [-2.719, 6.521, -13.005], [-8.901, 11.514, -12.946], [-8.249, 8.417, -12.952], [-11.689, 12.48, -12.941], [-3.319, 9.625, -12.974], [0.678, 2.558, -12.951], [0.51, 7.452, -10.834], [-8.396, 13.183, -10.792], [-4.294, 5.837, -10.848], [-5.006, 9.161, -10.791], [-9.07, 16.522, -10.751], [-5.595, 12.396, -10.737], [1.034, 4.303, -10.677], [-1.264, 2.08, -10.672], [-1.532, 5.134, -10.762], [-10.778, 11.025, -10.614], [-2.706, 11.276, -10.605], [-7.647, 10.246, -10.606], [-2.278, 8.063, -10.605], [-11.069, 14.429, -10.525], [-3.41, 4.396, -8.596], [-0.31, 4.443, -8.477], [4.23, 4.328, -8.439], [-4.768, 12.947, -8.46], [-4.495, 8.708, -8.441], [-8.671, 13.02, -8.386], [-8.716, 10.796, -6.922], [-8.666, 15.181, -6.853], [-4.29, 6.467, -7.019], [-4.316, 10.842, -6.881], [-0.03, 2.221, -6.934], [0.056, 6.619, -6.951], [-2.168, 10.84, -5.366], [-6.504, 10.84, -5.366], [-2.168, 2.168, -5.366], [-2.168, 6.504, -5.366], [-10.84, 10.84, -5.366], [2.168, 2.168, -5.366], [-6.504, 8.672, -3.833], [-6.504, 13.008, -3.833], [-2.168, 4.336, -3.833], [-2.168, 8.672, -3.833], [-10.84, 13.008, -3.833], [2.168, 4.336, -3.833], [-4.336, 4.336, -2.3], [-4.336, 8.672, -2.3], [0.0, 0.0, -2.3], [0.0, 4.336, -2.3], [-8.672, 8.672, -2.3], [-8.672, 13.008, -2.3], [-4.336, 6.504, -0.766], [-4.336, 10.84, -0.766], [0.0, 2.168, -0.766], [0.0, 6.504, -0.766], [-8.672, 10.84, -0.766], [-8.672, 15.176, -0.766], [-2.168, 2.168, 0.766], [-2.168, 6.504, 0.766], [-10.84, 10.84, 0.766], [2.168, 2.168, 0.766], [-6.504, 6.504, 0.766], [-6.504, 10.84, 0.766], [-2.168, 4.336, 2.3], [-2.168, 8.672, 2.3], [-10.84, 13.008, 2.3], [2.168, 4.336, 2.3], [-6.504, 8.672, 2.3], [-6.504, 13.008, 2.3], [0.0, 0.0, 3.833], [0.0, 4.336, 3.833], [-8.672, 8.672, 3.833], [-8.672, 13.008, 3.833], [-4.336, 4.336, 3.833], [-4.336, 8.672, 3.833], [0.0, 2.168, 5.366], [0.0, 6.504, 5.366], [-8.672, 10.84, 5.366], [-8.672, 15.176, 5.366], [-4.336, 6.504, 5.366], [-4.336, 10.84, 5.366], [-10.86, 10.833, 6.867], [2.21, 2.188, 6.885], [-6.56, 6.503, 6.918], [-6.505, 10.803, 6.946], [-2.193, 2.255, 6.893], [-2.114, 6.51, 6.91], [-2.172, 8.677, 8.418], [2.219, 4.379, 8.376], [-10.908, 12.987, 8.398], [-2.125, 4.368, 8.49], [-6.51, 13.046, 8.469], [-6.499, 8.649, 8.529], [-4.367, 5.19, 9.804], [-4.282, 7.78, 9.843], [0.112, 3.709, 9.854], [-0.025, 0.77, 9.847], [-8.736, 12.852, 9.894], [-4.372, 13.063, 10.086], [-8.677, 10.912, 11.917], [0.719, 2.115, 11.964], [-5.455, 11.425, 12.013], [-9.299, 14.497, 11.97], [-2.179, 6.393, 12.078], [-0.241, 8.686, 12.117], [-2.056, 2.871, 12.146], [-6.482, 6.744, 12.141], [-4.233, 8.833, 12.127], [0.387, 4.886, 12.274], [-11.604, 12.293, 12.218], [3.162, 4.342, 12.272], [-9.779, 12.486, 14.3], [-9.155, 9.304, 14.339], [-6.961, 11.513, 14.357], [-7.609, 14.671, 14.336], [-4.155, 10.54, 14.405], [-2.936, 4.4, 14.434], [-0.735, 6.55, 14.436], [2.583, 2.579, 14.403], [-3.565, 7.442, 14.425], [-6.301, 8.352, 14.41], [-1.407, 9.61, 14.448], [2.014, 5.601, 14.468], [-0.184, 3.429, 14.469], [-12.567, 13.429, 14.474], [-8.091, 12.881, 15.381], [-7.476, 9.752, 15.377], [-10.242, 10.696, 15.383], [-5.304, 11.911, 15.462], [-1.903, 7.879, 15.502], [-4.075, 5.726, 15.5], [-1.28, 4.818, 15.519], [-10.868, 13.81, 15.47], [-8.714, 15.957, 15.465], [0.902, 6.982, 15.528], [-4.684, 8.814, 15.512], [1.495, 3.874, 15.542], [-2.516, 10.987, 15.522], [-0.673, 1.712, 15.564], [-6.442, 13.272, 16.733], [-8.615, 11.108, 16.728], [-9.216, 14.201, 16.754], [-5.824, 10.168, 16.765], [-7.994, 7.994, 16.768], [-11.382, 12.032, 16.761], [-2.413, 6.142, 16.818], [-0.244, 8.305, 16.824], [-3.04, 9.23, 16.811], [-5.206, 7.062, 16.814], [0.374, 5.213, 16.836], [-1.801, 3.049, 16.838], [1.001, 2.123, 16.83], [3.16, 4.28, 16.834], [-1.383, 9.65, 18.089], [-3.552, 7.483, 18.09], [-6.346, 8.415, 18.061], [-9.124, 9.35, 18.015], [-4.177, 10.584, 18.057], [-6.96, 11.515, 18.016], [-9.732, 12.439, 18.02], [-12.518, 13.363, 18.08], [-7.562, 14.609, 18.026], [-10.349, 15.532, 18.078], [-0.135, 3.46, 18.106], [-2.93, 4.389, 18.099], [2.03, 5.624, 18.108], [-0.761, 6.556, 18.1], [-2.519, 11.005, 19.182], [-4.686, 8.841, 19.18], [-7.469, 9.771, 19.142], [-10.241, 10.689, 19.142], [-5.302, 11.939, 19.146], [-8.073, 12.858, 19.138], [-10.846, 13.775, 19.172], [-0.635, 1.701, 19.208], [-8.679, 15.945, 19.171], [1.532, 3.87, 19.214], [-1.268, 4.806, 19.207], [-4.058, 5.74, 19.2], [0.903, 6.976, 19.21], [-1.89, 7.907, 19.199], [-5.152, 7.108, 21.231], [-2.987, 9.268, 21.227], [-5.779, 10.233, 21.205], [-8.565, 11.141, 21.199], [-7.951, 8.033, 21.205], [-6.402, 13.311, 21.202], [-9.157, 14.212, 21.218], [1.061, 2.134, 21.244], [-11.341, 12.042, 21.22], [3.243, 4.299, 21.243], [0.428, 5.239, 21.253], [-2.364, 6.174, 21.25], [-1.728, 3.086, 21.262], [-0.191, 8.342, 21.248], [-2.506, 10.997, 23.266], [-4.671, 8.83, 23.265], [-7.465, 9.758, 23.256], [-10.254, 10.692, 23.262], [-5.297, 11.931, 23.256], [-8.084, 12.857, 23.268], [-10.865, 13.789, 23.287], [-0.64, 1.712, 23.303], [-8.698, 15.955, 23.289], [1.529, 3.88, 23.304], [-1.26, 4.811, 23.309], [-4.046, 5.738, 23.293], [0.906, 6.976, 23.306], [-1.879, 7.903, 23.295], [-1.378, 9.656, 24.394], [-3.546, 7.49, 24.395], [-6.339, 8.411, 24.369], [-9.128, 9.338, 24.364], [-4.169, 10.58, 24.369], [-6.961, 11.505, 24.361], [-9.743, 12.438, 24.385], [-12.522, 13.369, 24.405], [-7.575, 14.608, 24.383], [-10.357, 15.538, 24.405], [-0.133, 3.463, 24.418], [-2.924, 4.394, 24.416], [2.034, 5.63, 24.416], [-0.755, 6.563, 24.418]]}}], "notes_on_the_results": {"notes": ["at electron barriers under 0.20 eV the Fermi level is inside r²SCAN's own conduction band, whose electrons may hold the barrier up", "at hole barriers under −0.07 eV the Fermi level is inside r²SCAN's own valence band, whose holes may hold the barrier up", "a negative interface energy may mean that the two crystals gain by reacting, or may come from where a free chemical potential was put in its range. The barrier is that of the arrangements found, and another search could give a different one", "the search could add or remove atoms at the chemical potentials given, as if from a reservoir, and the interface energy includes what that gained; had the two crystals been their only source, with pure elements left over, the same cells would give 1.54 J/m², or less if those elements reacted in turn", "the calculated gap is 0.2 to 0.4 eV narrower than the measured one"]}, "run_times": ["structure search with the learned potential PET-MAD, 3 runs (210 to 361 atoms): 1,576 to 2,315 s each on 16 vCPUs (AMD EPYC).", "r²SCAN relaxation in our DFT code (210 atoms): 453 s on 16 vCPUs (Intel Xeon).", "r²SCAN single point in our DFT code (210 atoms): 183 s on 60 vCPUs (AMD EPYC).", "r²SCAN relaxation in our DFT code (258 atoms): 968 s on 60 vCPUs (Intel Xeon).", "r²SCAN single point in our DFT code (258 atoms): 666 s on 60 vCPUs (Intel Xeon)."]}